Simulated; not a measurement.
{"guest": "F", "face": "Ti₅Si₃(0001)", "about": "F on the face and between the atoms under it. That bears on whether it gathers at the face of a growing film of Ti5Si3, or is buried in it. The face was cut from the crystal with a = 7.44, c = 5.10 Å, with Si and Ti outermost. In r²SCAN+rVV10 a thinner clean slab has a lower magnetic state, which isn't used.", "coverage": "1 F atom in the cell, or 2.1 on each nm²", "method": "Plane-wave PAW DFT in VASP 6.6.1, with its usual datasets at 450 eV. rev-vdW-DF2 made the structures, from the proposals of the learned potential PET-MAD. RPBE, BEEF-vdW and r²SCAN+rVV10 are single points on those, with all lengths scaled to each one's own lattice. The face is an ideal one, in a small cell with no other defect, and energies are electronic unless they say otherwise. The slab is Ti28Si18, 12.8 Å thick with its lowest 16 atoms held, in a cell of 0.48 nm² by 26.3 Å. Its k-mesh is 3×3 for structures and 5×5 for energies, which are extrapolated from a Gaussian smearing of 0.2 eV, and have a dipole correction. The slab's runs have no spin, and each state was tested for a magnet from one start in rev-vdW-DF2. Against rev-vdW-DF2's, lengths are +1.1% in RPBE, +0.2% in BEEF-vdW, +0.0% in r²SCAN+rVV10. A depth is measured from the surface that a ball of radius 4 Å traces as it rolls over the film's nuclei. An atom is on the face where that is negative, shallow down to 2.15 Å, and deep from there to 4.3 Å.", "search": "PET-MAD relaxed 224 starts of the atom, on the face and under it, and found 9 minima that leave the other atoms on their sites. DFT relaxed the lowest few of each zone. A zone's state is the lowest that ended there. Any structure in which whole planes of the film had slid was set aside, even if lower, since these values are for the unfaulted film. PET-MAD then tried 4 bands between near minima, and 48 pushes of the atom. A top is the highest saddle that DFT converged on the lowest route that was found between two states, and was followed down on both sides. A route may begin at any site on the face whose depth is less than −0.8 Å, since moves along the face are taken to be easier. A lower state or route may exist, and a hop this near the face needn't have the bulk's barrier.", "known_errors": ["Our check against measurements, mostly quoted ones, had only lone atoms in pure metals, with no halogen and only two on a lattice site. It added the interstitials' zero-point energies. For the deepest H's energy against the enthalpy of solution in the bulk, in 14 cases (H), rev-vdW-DF2 was off by a mean 0.11 eV (24% of their mean size), and by 21% in the changes between them, which met our mark. The first figure is 42% in RPBE, 52% in BEEF-vdW and 23% in r²SCAN+rVV10. For the face's state against the deepest, beside the enthalpy of segregation, in 15 cases (C, S, Si and H), rev-vdW-DF2 was off by a mean 0.29 eV (23% of their mean size), and by 56% in the changes between them, which missed our mark. The first figure is 25% in RPBE, 25% in BEEF-vdW and 30% in r²SCAN+rVV10. Those on a lattice site were off by 0.70 eV (50%) and 0.75 eV (79%), against measurements that we had marked beforehand as weak.", "For the barriers against measured ones, most of which are of diffusion in the bulk and were set beside the inner hop's, in 15 cases (C, H, N and O), rev-vdW-DF2 was off by a mean 0.24 eV (18% of their mean size), and by 34% in the changes between them, which missed our mark. The first figure is 17% in RPBE, 19% in BEEF-vdW and 19% in r²SCAN+rVV10.", "In random samples, the differences between a case's states and tops moved by a mean 0.01 eV (1% of their mean size) and at most 0.10 eV, in 174 cases, with two more k-points each way in rev-vdW-DF2. Lone atoms' formation energies then moved by a mean 0.01 eV (1% of their mean size) and at most 0.14 eV, in 171 cases. The Bader charges' grid wasn't tested.", "Our DFT code, a second code with its own datasets, differed on the energies between states and tops by a mean 0.02 eV (1% of their mean size) and at most 0.14 eV, in 122 cases, and in r²SCAN+rVV10 by a mean 0.02 eV (1% of their mean size) and at most 0.15 eV, in 122 cases. It didn't repeat the formation energies.", "On lattice sites, a larger slab moved those differences in rev-vdW-DF2 by a mean 0.11 eV (13% of their mean size) and at most 0.53 eV, in 18 cases, and the formation energies by a mean 0.09 eV (5% of their mean size) and at most 0.59 eV, in 20 cases.", "Between the atoms, a larger slab moved those differences in rev-vdW-DF2 by a mean 0.08 eV (4% of their mean size) and at most 0.37 eV, in 9 cases, and the formation energies by a mean 0.05 eV (4% of their mean size) and at most 0.20 eV, in 9 cases.", "With three times the starts, on the same potential, 1 of 119 states and 1 of 15 tops were new or over 0.05 eV lower."], "states": {"on the face": {"formation_energy_eV": {"from": "HF less ½ H2, in the gas", "rev-vdW-DF2": -2.66, "RPBE": -2.22, "BEEF-vdW": -2.55, "r²SCAN+rVV10": -2.84, "range": "0.62 eV, 24% of their mean size", "signs": "agree"}, "in_rev-vdW-DF2": {"depth_Å": -1.54, "height_over_the_clean_face's_outermost_atoms_Å": 0.96, "nearest_neighbours_Å": {"Ti": [2.11, 2.11, 2.11]}, "bader_charge_e": -0.79, "largest_move_of_a_film_atom_Å": 0.14, "strain_energy_of_the_film_without_its_guests_on_the_structures_mesh_eV": 0.17, "wavenumbers_cm-1": "269 295 303", "it_and_its_neighbours_Å": "F 0.00 0.00 0.96; Ti -0.89 -1.55 -0.17; Ti -0.89 1.55 -0.17; Ti 1.79 0.00 -0.16"}}, "shallow": {"formation_energy_eV": {"from": "HF less ½ H2, in the gas", "rev-vdW-DF2": -1.25, "RPBE": -0.55, "BEEF-vdW": -1.03, "r²SCAN+rVV10": -1.39, "range": "0.84 eV, 80% of their mean size", "signs": "agree"}, "energy_over_that_on_the_face_eV": {"rev-vdW-DF2": 1.41, "RPBE": 1.68, "BEEF-vdW": 1.53, "r²SCAN+rVV10": 1.45, "range": "0.27 eV, 18% of their mean size", "signs": "agree"}, "in_rev-vdW-DF2": {"depth_Å": 0.61, "height_over_the_clean_face's_outermost_atoms_Å": -1.29, "nearest_neighbours_Å": {"Ti": [2.23, 2.23, 2.23, 2.31, 2.31, 2.31]}, "bader_charge_e": -0.88, "largest_move_of_a_film_atom_Å": 0.06, "strain_energy_of_the_film_without_its_guests_on_the_structures_mesh_eV": 0.1, "wavenumbers_cm-1": "242 255 261", "it_and_its_neighbours_Å": "F 0.00 0.00 -1.29; Ti -0.97 -1.68 -0.18; Ti -0.97 1.68 -0.18; Ti 1.94 0.00 -0.18; Ti -1.88 0.00 -2.62; Ti 0.94 -1.63 -2.62; Ti 0.94 1.63 -2.62"}}, "deep": {"formation_energy_eV": {"from": "HF less ½ H2, in the gas", "rev-vdW-DF2": -1.48, "RPBE": -0.79, "BEEF-vdW": -1.27, "r²SCAN+rVV10": -1.66, "range": "0.87 eV, 67% of their mean size", "signs": "agree"}, "energy_over_that_on_the_face_eV": {"rev-vdW-DF2": 1.18, "RPBE": 1.44, "BEEF-vdW": 1.28, "r²SCAN+rVV10": 1.18, "range": "0.26 eV, 20% of their mean size", "signs": "agree"}, "in_rev-vdW-DF2": {"depth_Å": 3.16, "height_over_the_clean_face's_outermost_atoms_Å": -3.82, "nearest_neighbours_Å": {"Ti": [2.25, 2.26, 2.26, 2.31, 2.31, 2.31]}, "bader_charge_e": -0.87, "largest_move_of_a_film_atom_Å": 0.05, "strain_energy_of_the_film_without_its_guests_on_the_structures_mesh_eV": 0.09, "wavenumbers_cm-1": "247 249 256", "it_and_its_neighbours_Å": "F 0.00 0.00 -3.82; Ti -1.86 0.00 -2.54; Ti 0.93 1.61 -2.54; Ti 0.93 -1.61 -2.54; Ti -0.94 1.63 -5.15; Ti -0.94 -1.63 -5.15; Ti 1.88 0.00 -5.15"}}}, "barriers": {"rates": "By transition-state theory for one atom, at kT/h over the highest in free energy of the top and the two states, with no tunnelling or count of equivalent paths. Only that atom vibrates, harmonically and as in rev-vdW-DF2, with modes under 50 cm⁻¹ raised to that. At a top it has the two modes across its own motion.", "°C": [200, 300, 400], "from the face to the shallow state": {"route": "PET-MAD's route has 1 saddle.", "inward": {"barrier_eV": {"rev-vdW-DF2": 1.93, "RPBE": 2.03, "BEEF-vdW": 2.01, "r²SCAN+rVV10": 2.01, "range": "0.10 eV, 5% of their mean size"}, "rev-vdW-DF2_zero_point_change_to_the_top_eV": 0.0, "rev-vdW-DF2_prefactor_at_300_°C_per_s": "4.0e+12", "log10_rate_constant_per_s": {"rev-vdW-DF2": [-8.0, -4.4, -1.8], "RPBE": [-9.0, -5.2, -2.6], "BEEF-vdW": [-8.8, -5.1, -2.4], "r²SCAN+rVV10": [-8.8, -5.1, -2.4], "range": [1.0, 0.8, 0.8]}}, "outward": {"barrier_eV": {"rev-vdW-DF2": 0.53, "RPBE": 0.35, "BEEF-vdW": 0.48, "r²SCAN+rVV10": 0.56, "range": "0.21 eV, 44% of their mean size"}, "rev-vdW-DF2_zero_point_change_to_the_top_eV": 0.0, "rev-vdW-DF2_prefactor_at_300_°C_per_s": "3.0e+12", "log10_rate_constant_per_s": {"rev-vdW-DF2": [6.8, 7.8, 8.5], "RPBE": [8.7, 9.3, 9.8], "BEEF-vdW": [7.3, 8.2, 8.8], "r²SCAN+rVV10": [6.5, 7.5, 8.2], "range": [2.2, 1.8, 1.6]}}, "top_in_rev-vdW-DF2": {"depth_Å": -0.29, "height_over_the_clean_face's_outermost_atoms_Å": -0.36, "nearest_neighbours_Å": {"Ti": [2.02, 2.02, 2.02]}, "bader_charge_e": -0.85, "largest_move_of_a_film_atom_Å": 0.14, "strain_energy_of_the_film_without_its_guests_on_the_structures_mesh_eV": 0.33, "wavenumbers_cm-1": "409 409", "it_and_its_neighbours_Å": "F 0.00 0.00 -0.36; Ti 2.00 0.00 -0.11; Ti -1.00 1.73 -0.12; Ti -1.00 -1.73 -0.12"}, "minima_on_its_two_sides_in_rev-vdW-DF2": {"outer": {"is": "on the face", "depth_Å": -1.55, "eV_against_the_top_on_the_structures_mesh": -1.95}, "inner": {"is": "shallow", "depth_Å": 0.63, "eV_against_the_top_on_the_structures_mesh": -0.54}}}, "from the shallow state to the deep state": {"route": "PET-MAD's route has 1 saddle.", "inward": {"barrier_eV": {"rev-vdW-DF2": 1.71, "RPBE": 1.51, "BEEF-vdW": 1.7, "r²SCAN+rVV10": 1.78, "range": "0.27 eV, 16% of their mean size"}, "rev-vdW-DF2_zero_point_change_to_the_top_eV": 0.0, "rev-vdW-DF2_prefactor_at_300_°C_per_s": "3.1e+12", "log10_rate_constant_per_s": {"rev-vdW-DF2": [-5.8, -2.6, -0.3], "RPBE": [-3.6, -0.8, 1.2], "BEEF-vdW": [-5.6, -2.4, -0.2], "r²SCAN+rVV10": [-6.5, -3.2, -0.8], "range": [2.9, 2.4, 2.0]}}, "outward": {"barrier_eV": {"rev-vdW-DF2": 1.94, "RPBE": 1.75, "BEEF-vdW": 1.94, "r²SCAN+rVV10": 2.05, "range": "0.30 eV, 16% of their mean size"}, "rev-vdW-DF2_zero_point_change_to_the_top_eV": 0.0, "rev-vdW-DF2_prefactor_at_300_°C_per_s": "3.1e+12", "log10_rate_constant_per_s": {"rev-vdW-DF2": [-8.2, -4.6, -2.0], "RPBE": [-6.2, -2.9, -0.6], "BEEF-vdW": [-8.2, -4.6, -2.1], "r²SCAN+rVV10": [-9.3, -5.5, -2.8], "range": [3.1, 2.6, 2.2]}}, "top_in_rev-vdW-DF2": {"depth_Å": 1.92, "height_over_the_clean_face's_outermost_atoms_Å": -2.49, "nearest_neighbours_Å": {"Ti": [2.0, 2.0, 2.0]}, "bader_charge_e": -0.85, "largest_move_of_a_film_atom_Å": 0.2, "strain_energy_of_the_film_without_its_guests_on_the_structures_mesh_eV": 0.5, "wavenumbers_cm-1": "392 396", "it_and_its_neighbours_Å": "F 0.00 0.00 -2.49; Ti 1.00 1.73 -2.53; Ti -2.00 -0.01 -2.53; Ti 1.00 -1.73 -2.53"}, "minima_on_its_two_sides_in_rev-vdW-DF2": {"outer": {"is": "shallow", "depth_Å": 0.64, "eV_against_the_top_on_the_structures_mesh": -1.67}, "inner": {"is": "deep", "depth_Å": 3.16, "eV_against_the_top_on_the_structures_mesh": -1.91}}}}, "doubts": ["Some of these results are doubtful; see the notes after them."], "notes_on_the_results": {"doubts": ["The state on the face wasn't fully relaxed, and has a force of 0.03 eV/Å.", "The shallow state wasn't fully relaxed, and has a force of 0.13 eV/Å."]}, "run_times": ["rev-vdW-DF2 single points on a crystal at several volumes in VASP (16 atoms): 1,258 s on 16 vCPUs (Intel Xeon).", "RPBE single points on a crystal at several volumes in VASP (16 atoms): 595 s on 16 vCPUs (AMD EPYC).", "BEEF-vdW single points on a crystal at several volumes in VASP (16 atoms): 1,285 s on 16 vCPUs (Intel Xeon).", "r²SCAN+rVV10 single points on a crystal at several volumes in VASP (16 atoms): 1,272 s on 16 vCPUs (Intel Xeon).", "a search with the learned potential PET-MAD, 6 runs (46 to 47 atoms): 4 to 782 s each on 16 vCPUs (AMD EPYC).", "rev-vdW-DF2 relaxation of a slab in VASP, with the learned potential PET-MAD choosing the steps, 5 runs (46 to 47 atoms): 838 to 2,675 s each on 16 vCPUs (AMD EPYC, Intel Xeon).", "rev-vdW-DF2 single point on a slab in VASP, with Bader's charges by critic2, 6 runs (46 to 47 atoms): 719 to 1,152 s each on 16 vCPUs (AMD EPYC, Intel Xeon).", "RPBE, BEEF-vdW and r²SCAN+rVV10 single points on a slab in VASP, 6 runs (46 to 47 atoms): 3,309 to 4,866 s each on 16 vCPUs (AMD EPYC, Intel Xeon).", "rev-vdW-DF2 test for spin in VASP (46 atoms): 6,282 s on 16 vCPUs (Intel Xeon).", "rev-vdW-DF2 test for spin, force constants of a guest, and single point without it in VASP, 5 runs (47 atoms): 2,378 to 4,424 s each on 16 vCPUs (AMD EPYC, Intel Xeon).", "rev-vdW-DF2 search for a saddle in VASP, with the learned potential PET-MAD choosing the steps, 2 runs (47 atoms): 960 to 1,284 s each on 16 vCPUs (AMD EPYC).", "rev-vdW-DF2 relaxations from a saddle's two sides in VASP, with the learned potential PET-MAD choosing the steps, 2 runs (47 atoms): 2,085 to 2,457 s each on 16 vCPUs (AMD EPYC, Intel Xeon).", "rev-vdW-DF2 relaxation of a molecule, and its single points in four functionals, in VASP, 2 runs (2 atoms): 132 to 278 s each on 16 vCPUs (AMD EPYC, Intel Xeon)."]}